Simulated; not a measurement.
{"formula": "Na2Zn3SnAs4", "space_group": "Cm", "property": "Bader charges", "method": {"name": "r²SCAN, with Bader's analysis of the density", "program": "our DFT code", "known_error": "In our tests on over 100 crystals, our DFT code's and VASP's mean charges of an element differed by 0.01 e in the median, and by about 0.3 e at most, in perchlorates, where our DFT code's match a calculation with all the electrons."}, "notes": ["Sites are numbered by element in the order of the structure's list, and are given only where an element's atoms differ by 0.05 e or more.", "A Bader charge is not an oxidation state: in a salt it's usually smaller, and in an alloy it also counts how the atoms share the space.", "Our own script averages the atoms' charges, and gives any maximum of the density on a bond between two like atoms of a non-metal or metalloid to those atoms.", "Electrons between the atoms, as in an electride, count as an atom's unless the density has a maximum there.", "The values leave out spin–orbit coupling."], "caution": "The crystal's structure or ground state is in some doubt; see the notes after the results.", "values": {"mean_charges_e": {"Na": 0.85, "Zn": 0.54, "Sn": 0.77, "As": -1.02}, "charges_of_unlike_sites_e": {"Zn1": 0.5, "Zn2": 0.56, "Zn3": 0.56, "As1": -1.09, "As2": -0.96, "As3": -1.01, "As4": -1.04}, "mean_basin_volumes_Å3": {"Na": 10.0, "Zn": 16.2, "Sn": 23.8, "As": 33.2}}, "structure": {"cell": {"a": 16.739, "b": 4.151, "c": 7.167, "beta": 115.3}, "sites": [["Na", "2a", 0, 0, 0], ["Na", "2a", 0.4876, 0, 0.4848], ["Zn", "2a", 0.1421, 0, 0.8003], ["Zn", "2a", 0.288, 0, 0.6081], ["Zn", "2a", 0.6659, 0, 0.3521], ["Sn", "2a", 0.8047, 0, 0.135], ["As", "2a", 0.1172, 0, 0.4482], ["As", "2a", 0.364, 0, 1.0008], ["As", "2a", 0.6304, 0, 0.9706], ["As", "2a", 0.8552, 0, 0.5343]], "relaxed_in": "r²SCAN", "starting_structure": "a calculated one, made by putting other elements into a structure from the Materials Project or the Crystallography Open Database and relaxing it with the learned potential PET-OMat"}, "ground_state": {"method": "r²SCAN", "program": "our DFT code", "energy_above_hull_meV_per_atom": 19, "magnetic_order": "none"}, "notes_on_the_results": {"notes": ["The remaining notes are on the crystal's structure and ground state.", "The ground state's bands, in r²SCAN, touch or overlap only slightly, and that functional can close a real gap."]}, "run_times": {"this_property": ["Our DFT code, r²SCAN single point with Bader charges (10 atoms, 384 k-points): 44 s on 16 vCPUs (Intel Xeon)."]}}